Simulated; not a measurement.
{"formula": "Sr3ReO6", "space_group": "P2_1/c", "property": "magnetic ground state among collinear orders", "method": {"name": "r²SCAN", "program": "dft", "known_error": "On oxides and halides that come out as metals without a U in our tests, it told rightly whether a magnet has a net moment or is an antiferromagnet in 25 of 44, and gave moments to 32 of 38 that have no magnetic order. Its competing phases and elements may have used any of our builds. Put on one zero, their energies agreed within 0.13 meV per atom in nine of ten, but about one magnetic run in fifty ended in another state."}, "notes": ["The moments are spins alone, and a site's is that within a sphere whose radius is about 0.4 of its atom's shortest bond. That holds only a third to three quarters of a 4d or 5d ion's spin.", "A label such as O1 counts that element's sites, in the structure's order.", "The values with spin–orbit coupling rest on a further run, with no atom moved and the spins started along c. All the others leave it out.", "The polarisation is averaged over about 0.1 eV.", "Without a U, r²SCAN can turn an insulating oxide or halide with moments into a metal.", "The magnetic orders were compared without spin–orbit coupling, which is strong on Re, and can change which is lowest.", "r²SCAN can give a metal moments that are too large, or that the real one lacks, and can choose the wrong order."], "caution": "Some of these results are doubtful; see the notes after them.", "values": {"magnetic_order": "ferromagnetic", "kind_of_order_is_decided_in_this_method": false, "net_moment_μB_per_formula_unit": 1.0, "magnetisation_T": 0.079, "site_moments_μB": {"Re": 0.43, "O1": 0.04, "O3": 0.03}, "spin_polarisation_at_fermi_level_percent": 100, "whole_band_gap_of_the_insulating_spin_eV": 2.66, "with_spin_orbit": {"sizes_of_spin_moments_μB": {"Re": 0.41}, "net_spin_moment_μB_per_formula_unit": 0.93}, "without_it_on_the_same_k_points": {"sizes_of_spin_moments_μB": {"Re": 0.43}, "net_spin_moment_μB_per_formula_unit": 1.0}, "list_of_orders": [{"order": "parallel spins", "energy_meV_per_magnetic_atom": 0}, {"order": "spins opposed in all of the Re–Re pairs at 5.80 Å, none at 5.90 Å and none at 6.05 Å", "energy_meV_per_magnetic_atom": 0.3}, {"order": "spins opposed in all of the Re–Re pairs at 5.80 Å, half at 5.90 Å and none at 6.05 Å", "energy_meV_per_magnetic_atom": 4.8}, {"order": "spins opposed in none of the Re–Re pairs at 5.80 Å, half at 5.90 Å and none at 6.05 Å", "energy_meV_per_magnetic_atom": 4.9}]}, "structure": {"cell": {"a": 5.796, "b": 6.054, "c": 10.125, "beta": 124.32}, "sites": [["Sr", "2a", 0, 0, 0], ["Sr", "4e", 0.2604, 0.053, 0.7483], ["Re", "2d", 0.5, 0, 0.5], ["O", "4e", 0.1828, 0.0435, 0.2815], ["O", "4e", 0.2721, 0.6685, 0.0407], ["O", "4e", 0.3953, 0.2329, 0.0625]], "relaxed_in": "r²SCAN", "starting_structure": "a calculated one from the Open Quantum Materials Database"}, "ground_state": {"method": "r²SCAN", "program": "dft", "energy_above_hull_meV_per_atom": 24}, "notes_on_the_results": {"notes": ["By their coarse meshes of k-points, the list's energies can be several meV off.", "The magnetic order is undecided, since the lowest states are too close to rank with confidence. One of them has opposed spins and no net moment, and the values are for another.", "No state is clearly lower than this one, of those found from ten collinear starts. The list's distances and energies, per Re, are from rougher runs with fewer k-points, on the structure relaxed from parallel spins. With the two compared states relaxed and with the full k-points, the best other state lies 0.2 meV per Re lower. That is so slight that parallel spins are shown by convention. The gap depends on the order: in r²SCAN and on the same k-points, another state, with opposed spins and no net moment, has a gap of 0.21 eV. The list leaves out further states, from +6.5 up.", "It is a half-metal, with its gap in the minority spin.", "Spin–orbit coupling takes the ground state's density of states at the Fermi level from 0.09 to 0.16 per eV per atom."]}}